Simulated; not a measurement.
{"formula": "BiSiTe3", "space_group": "P-31m", "property": "Raman spectrum", "method": {"name": "harmonic modes at Γ, from force constants by displacements in r²SCAN+rVV10, and Born charges and Raman tensors by perturbation theory in r²SCAN, with Placzek's formula for a powder's areas at 532 nm and 300 K, off resonance", "program": "The DFT code, with our own scripts for the modes, their symmetries and their areas", "known_error": "In our tests on 40 insulators, half of 110 measured Raman lines were met within 1.4%, and nine in ten within 7%; the line of largest area was the one that is measured strongest in 8 of 10 crystals (whose spectra we took from memory), and no efficiency was set against a measured one."}, "notes": ["Strongest means of largest area. Widths aren't calculated, and a narrow line may stand taller.", "Only a few kinds of bond are examined in naming a mode's motion, so it may also stretch others.", "The vibrations are calculated without spin–orbit coupling, which can shift them with such heavy atoms.", "The remaining notes are on the crystal's structure and ground state.", "The ground state's two gaps alone don't show whether spin–orbit coupling has inverted the bands.", "Without spin–orbit coupling, the gap in r²SCAN+rVV10 of a compound of Pb, Bi or Po can be far wider than the real one, as it is in PbTe and Bi₂Te₃.", "With spin–orbit coupling a gap in r²SCAN+rVV10 is usually too narrow, unless the bands are inverted, so it needn't be nearer the real one than the gap without."], "caution": "Some of these results are doubtful; see the notes after them.", "values": {"lines_allowed_by_symmetry": 8, "strongest_line_cm-1": 111, "strongest_line_percent_of_area": 53, "strongest_line_efficiency_1e-9_per_cm_per_sr": 40000, "total_efficiency_1e-9_per_cm_per_sr": 75000, "lines": [{"frequency_cm-1": 62, "symmetry": "Eg", "area_percent_of_strongest": 8, "kinetic_energy_and_motion": "Te 56%, Bi 44%"}, {"frequency_cm-1": 82, "symmetry": "Eg", "area_percent_of_strongest": 28, "kinetic_energy_and_motion": "Te 85%; bends Si₂Te₆ groups"}, {"frequency_cm-1": 92, "symmetry": "Eg", "area_percent_of_strongest": 43, "kinetic_energy_and_motion": "Te 53%, Bi 47%; stretches Bi–Te"}, {"frequency_cm-1": 106, "symmetry": "Eg", "area_percent_of_strongest": 5, "kinetic_energy_and_motion": "Te 97%; bends Si₂Te₆ groups"}, {"frequency_cm-1": 111, "symmetry": "A1g", "area_percent_of_strongest": 100, "kinetic_energy_and_motion": "Te 100%; bends Si₂Te₆ groups"}, {"frequency_cm-1": 140, "symmetry": "A1g", "area_percent_of_strongest": 2, "kinetic_energy_and_motion": "Te 99%; stretches Si–Te symmetrically"}, {"frequency_cm-1": 342, "symmetry": "Eg", "area_percent_of_strongest": "<1", "kinetic_energy_and_motion": "Si 90%; stretches Si–Te antisymmetrically"}, {"frequency_cm-1": 495, "symmetry": "A1g", "area_percent_of_strongest": "<1", "kinetic_energy_and_motion": "Si 99%; stretches Si–Si"}], "optical_modes_by_where_symmetry_allows_them": {"Raman": "3A1g + 5Eg", "infrared": "3A2u + 4Eu", "neither Raman nor infrared": "A1u + 2A2g"}, "mean_electronic_permittivity": 13.25}, "structure": {"cell": {"a": 7.294, "c": 7.306}, "sites": [["Bi", "2c", "1/3", "2/3", 0], ["Si", "2e", 0, 0, 0.1584], ["Te", "6k", 0.3265, 0, 0.2725]], "relaxed_in": "r²SCAN+rVV10", "starting_structure": "a calculated one, made by putting other elements into a structure from the Materials Project or the Crystallography Open Database and relaxing it with the learned potential PET-OMat"}, "ground_state": {"method": "r²SCAN+rVV10", "program": "dft", "energy_above_hull_meV_per_atom": 0, "magnetic_order": "none"}, "notes_on_the_results": {"notes": ["In the vibration at 111 cm⁻¹, with the largest move of an atom taken as 0.1 Å, the first-order changes of length include +0.04 Å for Si–Si (2.31 Å long), +0.02 Å for Si–Te (2.52 Å long) and +0.07 Å for Bi–Te (3.16 Å long).", "With a least direct gap of only 1.04 eV in r²SCAN+rVV10, the Raman strengths are rough, and in our test a gap of 1.2 eV gave ZnO the wrong strongest line. They grow fast as a gap narrows, so any error in the gap shows in them, and a laser of 2.33 eV that is near the real gap, or above it, gives other strengths, by resonance.", "A separate calculation of its harmonic spectrum, by frozen waves, found no imaginary mode at its own wavevectors."]}, "run_times": {"this_property": ["r²SCAN+rVV10 finite-difference Γ-point phonons with their ground state (10 atoms, 81 k-points): 62 s on 16 vCPUs (AMD EPYC).", "r²SCAN DFPT permittivity and Born charges with their ground state (10 atoms, 81 k-points, 375-point k-mesh for the density and further k-points of its own for the field's response): 6.7 min on 4 vCPUs (Intel Xeon 6975P-C).", "r²SCAN DFPT Raman tensors and χ⁽²⁾ with their ground state (10 atoms, 4×4×4 k-mesh, 7×7×7 k-mesh for the density and further k-points of its own for the field's response): 7.5 min on 16 vCPUs (AMD EPYC).", "Together these used 2.7 vCPU-hours."]}}